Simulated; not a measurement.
{"series": "The Ca adatom on CaSi2 (space group R-3m)", "what_changes": "the face", "about": "These values are gathered from the members' own records, and the series may have further members that aren't given here. A pair of members is compared in the methods that have both. The methods disagree on it if two put it in opposite orders, each by more than any stated margin, and it's otherwise too close to tell if one is within that margin. Signs are counted likewise. A percentage is null where the mean size is within the margin. Agreement between methods doesn't show that they're right.", "quantities": [{"quantity": "its migration barrier in the easiest direction, in eV", "methods_and_checks": ["Plane-wave DFT, on the structures of each member's meta-GGA, which began from a learned potential's search. PBEsol and RPBE are single points. A migration barrier is the highest saddle of the lowest route found on which the defect advances without end, over the lowest form that has the same atoms, which needn't lie on that route. The faces are bare and relaxed, and are ideal cuts unless a note says otherwise. A plane's energy here is the mean of an ideal cut's two sides, so a single face of another plane can be lower. This method missed its lab check. The main method differed from 11 measured barriers of a metal's own adatom, on faces of Al, Cu, Ir, Rh and W, by 22% on average (9 too high), and gave no value for 1 more. Our limit for passing is 20%. Vacancies, formation energies and compounds' faces are unchecked."], "members": [{"member": "(0001)", "note": "Its cell has 72 sites. In r²SCAN the Ca adatom on (0001) forms for under 0.15 eV, so in equilibrium this face wouldn't stay as it was cut.", "r²SCAN": 0.4, "PBEsol": 0.37, "RPBE": 0.36}, {"member": "(10-11)"}, {"member": "(11-20)"}]}, {"quantity": "its activation energy in the easiest direction, with its effective formation from the bulk at the exact composition, in eV", "methods_and_checks": ["Plane-wave DFT, on the structures of each member's meta-GGA, which began from a learned potential's search. PBEsol and RPBE are single points. A migration barrier is the highest saddle of the lowest route found on which the defect advances without end, over the lowest form that has the same atoms, which needn't lie on that route. The faces are bare and relaxed, and are ideal cuts unless a note says otherwise. A plane's energy here is the mean of an ideal cut's two sides, so a single face of another plane can be lower. This method missed its lab check. The main method differed from 11 measured barriers of a metal's own adatom, on faces of Al, Cu, Ir, Rh and W, by 22% on average (9 too high), and gave no value for 1 more. Our limit for passing is 20%. Vacancies, formation energies and compounds' faces are unchecked."], "members": [{"member": "(0001)", "note": "Its cell has 72 sites. In r²SCAN the Ca adatom on (0001) forms for under 0.15 eV, so in equilibrium this face wouldn't stay as it was cut.", "PBEsol": 0.57}, {"member": "(10-11)"}, {"member": "(11-20)"}]}]}